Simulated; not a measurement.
{"formula": "ThPtSn", "space_group": "F-43m", "property": "surface energy and band edges", "of": {"face": "(1 0 0)", "termination": "half a plane of Pt, with ThSn at 1.70 Å beneath it as cut"}, "method": {"name": "r²SCAN on a slab, with HSE06 for the band edges that are marked so", "program": "dft", "known_error": "In our tests on ten faces, ionisation energies were on average 0.4 eV off in HSE06 and 0.8 in r²SCAN, and up to 1.1 and 1.7 too low (MgO), and seven faces' affinities 0.3 and 0.4 eV off on average, and up to 0.9 and 1.2; the surface energy is untested."}, "notes": ["The band edges are the crystal's own, and leave out the face's states in the gap.", "The cut leaves half of one plane on each side, and a face that ends in a whole plane can have very different values.", "The cut breaks 8.7 Pt–Sn (2.94 Å), 8.7 Th–Pt (2.94 Å) and 8.7 Th–Sn (3.40 Å) bonds per nm², for the two new faces together.", "The slab is bare and stoichiometric. A learned potential (PET-OMat) chose its cut and starting positions, from which r²SCAN relaxed it, with its middle held. A reconstruction may have been missed.", "The remaining notes are on the crystal's structure and ground state.", "In an intermetallic compound, boride, carbide or silicide of a transition metal, the gap in r²SCAN can be too wide as well as too narrow.", "With spin–orbit coupling a gap in r²SCAN is usually too narrow, so it needn't be nearer the real one than the gap without."], "structure": {"cell": {"a": 6.797}, "sites": [["Th", "4a", 0, 0, 0], ["Pt", "4c", 0.25, 0.25, 0.25], ["Sn", "4b", 0.5, 0.5, 0.5]], "relaxed_in": "r²SCAN", "starting_structure": "a calculated one from the Materials Project", "slab": {"atoms": 42, "thickness_A": 23.8, "surface_cell": {"a": 6.8, "b": 6.8, "gamma": 90.0}}}, "values": {"surface_energy_J_per_m2": 1.27, "ionisation_energy_eV": 4.25, "electron_affinity_eV": 3.38, "ionisation_energy_hse06_eV": 4.38, "electron_affinity_hse06_eV": 3.31, "gap_at_face_eV": 0.15, "filled_surface_states_above_valence_top_eV": 0.55, "empty_surface_states_below_conduction_bottom_eV": 0.17, "tensile_surface_stress_averaged_over_directions_N_per_m": 0.4, "outer_atoms_move_out_from_slab_middle_A": {"Pt": -0.67}}, "ground_state": {"method": "r²SCAN", "program": "dft", "energy_above_hull_meV_per_atom": 0, "magnetic_order": "none"}, "notes_on_the_results": {"notes": ["The values leave out spin–orbit coupling, which takes the crystal's gap from 0.87 to 0.74 eV, and can move both band edges.", "Another cut of this face gives 1.36 J/m², as the mean of its two sides."]}, "run_times": {"this_property": ["The learned potential PET-OMat, first guess at the structure, which DFT may not use (3 atoms): 12 s on 4 vCPUs (AMD EPYC).", "The learned potential PET-OMat, screening and relaxations of candidate slabs, 3 runs (at most 128 atoms): from 31 s (1 face) to 1.8 min (8 faces) on 16 vCPUs (AMD EPYC), summing to 2.9 min.", "r²SCAN single point, 14 runs: from 12 s (6 atoms, 250 k-points) to 88 s (3 atoms, 2,592 k-points) on 4 vCPUs (AMD EPYC), summing to 9.1 min.", "r²SCAN single point, 8 runs (cell with vacuum): from 25 s (18 atoms, 144 k-points) to 68 s (27 atoms, 96 k-points) on 16 vCPUs (AMD EPYC), summing to 5.3 min.", "r²SCAN relaxation in a fixed cell, 9 runs (cell with vacuum): from 15 s (18 atoms, 25 k-points, 5 steps) to 77 s (42 atoms, 16 k-points, 4 steps) on 16 vCPUs (AMD EPYC), summing to 6.0 min.", "r²SCAN relaxation in a fixed cell (12 atoms, 25 k-points, cell with vacuum, 6 steps): 38 s on 4 vCPUs (AMD EPYC).", "HSE06 single point with band energies (3 atoms, 6×6×6 k-mesh, bands at 3 k-points): 15 s on 16 vCPUs (AMD EPYC).", "r²SCAN single point with band energies (3 atoms, 6×6×6 k-mesh, bands at 1 k-point): 7 s on 4 vCPUs (AMD EPYC).", "r²SCAN single point with band energies, 3 runs (cell with vacuum): from 17 s (18 atoms, 36 k-points, bands at 12 k-points) to 81 s (27 atoms, 96 k-points, bands at 22 k-points) on 16 vCPUs (AMD EPYC), summing to 2.7 min.", "HSE06 single point, 4 runs (cell with vacuum): from 31 s (12 atoms, 16 k-points) to 79 s (30 atoms, 9 k-points) on 16 vCPUs (AMD EPYC), summing to 3.8 min.", "Together these used 6.3 vCPU-hours.", "These runs were for 4 cuts of its faces together."]}}